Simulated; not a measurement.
{"formula": "MgCd4Se5", "space_group": "I-4", "property": "point defect", "of": {"defect": "Mg on Cd's site"}, "method": {"name": "HSE06 supercell at one k-point, with the atoms held where r²SCAN+rVV10 left them after a search in PBEsol, and corrected for its size", "program": "VASP 6.6.1, with our DFT code for the band gap and the permittivities, and pydefect 0.10.1 for the correction"}, "notes": ["Charges from +2 to −2 were calculated, in a supercell of 50 atoms whose images lie 9.6 Å apart. There, at one mean-value k-point, away from Γ, VASP relaxed 14 defect structures with PBEsol, and then, with r²SCAN+rVV10, the best at each charge that the defect held. A relaxation stops, often at its first step in the second functional, once it is predicted to gain under 4 meV more in the first or 8 meV in the second, and that gain is counted. One that runs out of steps may have up to 50 meV left. The size correction (after Kumagai and Oba) uses a static permittivity of 9.0.", "VASP then ran HSE06 on one of the defect's structures and on the perfect cell, with the atoms held. Those are the states that were stable in r²SCAN or might become so, and the hybrid hasn't tested any other charge. The valence-band top is the perfect cell's highest level, moved by r²SCAN's step from its k-point to the true top, and the gap of 1.9 eV is HSE06's by our DFT code.", "An electron that might trap itself beside it wasn't sought. Only the nearest neighbours are listed, so longer bonds may be left out.", "The remaining notes are on the crystal's structure and ground state.", "The gap in r²SCAN+rVV10 is typically 20 to 30% too narrow, by our tests."], "values": {"host_band_gap_eV": 1.94, "stable_charges": [0], "transition_levels": []}, "structure": {"cell": {"a": 9.589, "c": 6.065}, "sites": [["Mg", "2a", 0, 0, 0], ["Cd", "8g", 0.1003, 0.2984, 0.5008], ["Se", "2c", 0, 0.5, 0.25], ["Se", "8g", 0.0973, 0.8044, 0.757]], "relaxed_in": "r²SCAN+rVV10", "starting_structure": "a calculated one, made by putting other elements into a structure from the Materials Project or the Crystallography Open Database and relaxing it with the learned potential PET-OMat"}, "ground_state": {"method": "r²SCAN+rVV10", "program": "our DFT code", "energy_above_hull_meV_per_atom": 6, "magnetic_order": "none"}, "notes_on_the_results": {"notes": ["The defect is neutral at every Fermi level, with no level found in the gap. No positive state was found to be stable in the gap. No negative state was found to be stable in the gap.", "Counting from the valence-band top, the study from r²SCAN+rVV10's energies, in the same gap, has no level in the gap.", "At a charge of 0, it has 4 Se at 2.58 Å, where Cd had 4 Se at 2.64 Å."], "on_the_method": {"known_error": "This sort of defect wasn't checked systematically, but donors' levels deeper than 0.1 eV were 0.3 eV from measured ones on average, and anion vacancies' 0.5 eV."}}, "run_times": {"this_property": ["Our DFT code, r²SCAN single point, 2 runs (10 atoms): 7 s (32 k-points) and 14 s (160 k-points) on 4 vCPUs (AMD EPYC).", "Our DFT code, r²SCAN single point with band energies, 2 runs (10 atoms, 32 k-points): 7 s (bands at 3 k-points) and 23 s (bands at 45 k-points) on 4 vCPUs (AMD EPYC).", "Our DFT code, HSE06 single point (10 atoms, 45 k-points): 44 s on 16 vCPUs (Intel Xeon).", "Our DFT code, r²SCAN single point with band energies (10 atoms, 81 k-points, bands at 4 k-points): 11 s on 4 vCPUs (AMD EPYC).", "Our DFT code, r²SCAN DFPT Γ-point phonons, permittivity and Born charges with their ground state (10 atoms, 48 k-points, 192-point k-mesh for the density and further k-points of its own for the field's response): 6.6 min on 4 vCPUs (Intel Xeon Platinum 8488C).", "pydefect, finite-size charge corrections, 13 runs: 2 to 3 s each on 4 vCPUs, summing to 28 s.", "Its runs, timed or not, include those on the perfect crystal, and the semilocal search for the defect's structures."]}}